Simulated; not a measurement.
{"formula": "Tl3Sc2SbSe6", "space_group": "C2/m", "property": "electric field gradients and quadrupole couplings", "method": {"name": "r²SCAN+rVV10", "program": "dft", "known_error": "In our tests on 74 crystals, 83 quadrupole couplings of various elements lay typically 10% from the measured ones, and within 25% four times in five, though small ones can be far off."}, "notes": ["The gradients are for atoms at rest. Vzz is the tensor's principal value of largest size. A coupling is the size of eQVzz/h, for the isotope's tabulated quadrupole moment Q (Stone, IAEA, INDC(NDS)-0833, 2021). A site's number counts its element's sites in the structure's order.", "Spin–orbit coupling is left out, which can move the gradients at and beside Tl and Sb. In our tests it moved some heavy elements' by next to nothing, and Bi's in Bi₂Se₃ by over half.", "We haven't compared a gradient at Tl1 and Tl2 with measurement, so the known error doesn't cover it.", "The remaining notes are on the crystal's structure and ground state.", "Without spin–orbit coupling, a narrow gap in r²SCAN+rVV10 of a compound of Sb, Te, Hg or Tl can be too wide as well as too narrow.", "With spin–orbit coupling a gap in r²SCAN+rVV10 is usually too narrow, so it needn't be nearer the real one than the gap without."], "values": {"sites": {"Tl1": {"Vzz_1e21_V_per_m2": -8.48, "asymmetry": 0.44}, "Tl2": {"Vzz_1e21_V_per_m2": -7.46, "asymmetry": 0.34}, "Sc": {"Vzz_1e21_V_per_m2": 0.28, "asymmetry": 0.3, "isotope": "45Sc", "quadrupole_coupling_size_MHz": 1.49, "highest_NQR_line_MHz": 0.317}, "Sb": {"Vzz_1e21_V_per_m2": -3.58, "asymmetry": 0.16, "Vzz_axis": "at 54° to its shortest bond (to Se)", "isotope": "121Sb", "quadrupole_coupling_size_MHz": 47.0, "highest_NQR_line_MHz": 14.0}, "Se1": {"Vzz_1e21_V_per_m2": 14.5, "asymmetry": 0.17}, "Se2": {"Vzz_1e21_V_per_m2": 14.4, "asymmetry": 0.18}}}, "structure": {"cell": {"a": 6.956, "b": 12.041, "c": 7.954, "beta": 106.92}, "sites": [["Tl", "2a", 0, 0, 0], ["Tl", "4g", 0, 0.3369, 0], ["Sc", "4h", 0, 0.1671, 0.5], ["Sb", "2d", 0, 0.5, 0.5], ["Se", "4i", 0.2196, 0, 0.6977], ["Se", "8j", 0.2397, 0.327, 0.7]], "relaxed_in": "r²SCAN+rVV10", "starting_structure": "a calculated one from the Alexandria database"}, "ground_state": {"method": "r²SCAN+rVV10", "program": "dft", "energy_above_hull_meV_per_atom": 0, "magnetic_order": "none"}, "notes_on_the_results": {"notes": ["By Löwdin's projections, Sb's p orbital along the axis of Vzz holds 0.81 electrons, and the two across it 0.78 each on average. These counts move charge from anions to cations, so they compare only between sites with like neighbours, and to about 0.03 electron. In our tests an imbalance of under 0.2 electron followed the gradient poorly."]}, "run_times": {"this_property": ["r²SCAN+rVV10 single point with electric field gradients (12 atoms, 135 k-points): 10 s on 16 vCPUs (AMD EPYC).", "r²SCAN+rVV10 single point (12 atoms, 135 k-points): 10 s on 16 vCPUs (AMD EPYC).", "Together these used 5.3 vCPU-minutes."]}}